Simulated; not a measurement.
{"formula": "Mn5P", "space_group": "Cmmm", "property": "relaxed structure and formation energy", "method": {"name": "r²SCAN", "program": "dft", "known_error": "On magnetic metals in our tests, it missed measured formation enthalpies by 0.08 eV per atom and volumes by 2% on average. Its competing phases and elements may have used any of our builds. Put on one zero, their energies agreed within 0.13 meV per atom in nine of ten, but about one magnetic run in fifty ended in another state."}, "notes": ["A learned potential took the relaxation's first steps, and DFT finished it. No distortion of lower symmetry was looked for, except any that an order of spins or orbitals brings, so the crystal may be unstable against one.", "The hull is built from a list of measured and predicted phases of these elements, in the same method. Most of those were relaxed by a learned potential and then loosely by DFT, which in a few left the potential's cell as it was.", "In our tests the cohesive energies of 22 transition metals missed by 0.4 eV per atom on average, and a compound carries its elements' errors in proportion.", "The states at the Fermi level are averaged over about 0.1 eV.", "A label such as Mn1 counts that element's sites, in the structure's order.", "The formation energy is relative to antiferromagnetic δ-Mn (lower in r²SCAN than its usual form) and black P (measured enthalpies usually start from red P or else from white P, which lies higher).", "Our list of phases has no other structure of this formula, so none was compared.", "r²SCAN can give a metal moments that are too large, or that the real one lacks, and can choose the wrong order.", "r²SCAN's large moments on Mn made several metals' volumes over 5% too large in our tests."], "caution": "Some of these results are doubtful; see the notes after them.", "structure": {"cell": {"a": 3.855, "b": 10.767, "c": 3.851}, "sites": [["Mn", "2a", 0, 0, 0], ["Mn", "4i", 0, 0.3381, 0], ["Mn", "4j", 0, 0.1626, 0.5], ["P", "2c", 0.5, 0, 0.5]], "relaxed_in": "r²SCAN", "before_relaxation": {"source": "a calculated one from the Alexandria database", "space_group": "Cmmm", "cell": {"a": 3.61, "b": 10.358, "c": 3.598}, "sites": [["Mn", "2a", 0, 0, 0], ["Mn", "4i", 0, 0.3317, 0], ["Mn", "4j", 0, 0.1689, 0.5], ["P", "2c", 0.5, 0, 0.5]]}}, "values": {"formation_energy_eV_per_atom": -0.148, "energy_above_hull_meV_per_atom": 128, "cohesive_energy_eV_per_atom": 3.4, "band_gap_eV": 0.0, "states_at_fermi_level_per_eV_per_atom": 0.65, "unenhanced_sommerfeld_coefficient_mJ_per_K2_per_mol_of_atoms": 1.52, "density_g_per_cm3": 6.35, "volume_Å3_per_atom": 13.32, "magnetic_order": "ferrimagnetic", "kind_of_order_is_decided_in_this_method": false, "net_moment_μB_per_formula_unit": 2.56, "dimensions_of_bonding": 3, "is_polar": false, "nearest_neighbours_Å": {"Mn–Mn": 2.6, "Mn–P": 2.6}, "neighbours": {"Mn1": "8 Mn at 2.60 Å and 4 P at 2.72 Å", "Mn2": "2 P at 2.60 Å and 10 Mn (2 at 2.60, 4 at 2.70 and 4 at 2.72 Å)", "Mn3": "10 Mn at 2.60 to 2.72 Å and 2 P at 2.60 Å", "P": "12 Mn (8 at 2.60 and 4 at 2.72 Å) [PMn₁₂ cuboctahedron]"}, "lowest_mixture_of_other_formulas": [{"formula": "Mn2P", "space_group": "Pnma", "share_of_atoms": 0.5, "formation_energy_eV_per_atom": -0.553, "structure_is_by_analogy": true}, {"formula": "Mn", "share_of_atoms": 0.5}], "energy_above_that_mixture_meV_per_atom": 128}, "notes_on_the_results": {"notes": ["Through its 4 P, Mn1 shares edges with 12 Mn, and corners with 20 Mn (Mn–P–Mn 122 to 180°). Through their 2 P, Mn2 and Mn3 each share edges with 3 Mn, and corners with 16 Mn (Mn–P–Mn 63 to 180°).", "The Mn₂P in the mixture lies 18 meV per atom below a measured form, which is in space group P-62m (COD 1539073).", "The magnetic order is undecided, since most of the net moment is that of Mn spins, alone or in chains or layers, on which the other spins' couplings largely cancel, and no order was obtained that differs only in that these alternate.", "A non-collinear magnetic order, of which none was calculated, is likely to be lower.", "In its magnetic order, a distortion shifts atoms by up to 0.09 Å, which is averaged out in the structure that is given."]}, "run_times": {"relaxation_and_ground_state": ["The learned potential PET-OMat, first guess at the structure, which DFT may not use (6 atoms): 8 s on 4 vCPUs (Intel Xeon).", "r²SCAN single point, 26 runs (6 atoms, spin-polarised): from 13 s (576 k-points, light settings) to 57 s (1,200 k-points) on 4 vCPUs (Intel Xeon), summing to 9.0 min.", "r²SCAN single point, 23 runs (12 atoms, spin-polarised, light settings): from 6 s (270 k-points) to 17 s (288 k-points) on 16 vCPUs, summing to 3.6 min.", "r²SCAN relaxation (6 atoms, 560 k-points, spin-polarised, 12 steps): 2.1 min on 16 vCPUs (Intel Xeon).", "r²SCAN relaxation, 6 runs (spin-polarised): from 12 s (6 atoms, 480 k-points, 6 steps) to 25 s (6 atoms, 480 k-points, 11 steps) on 16 vCPUs (AMD EPYC), summing to 1.7 min.", "r²SCAN single point with band energies (6 atoms, 1,200 k-points, bands at 436 k-points, spin-polarised): 14 s on 16 vCPUs (AMD EPYC).", "Together these used 2.6 vCPU-hours."]}}